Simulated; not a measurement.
{"material": "amorphous Co₆₅Hf₁₈Nb₁₀Ta₇", "nominal_atomic_percent": {"Co": 65.0, "Hf": 18.0, "Nb": 10.0, "Ta": 7.0}, "how_its_cells_were_made": "The learned potential PET-OMat-S 1.0 cooled 4 melts of about 100 atoms (starting temperature 1900 to 2100 K) at 15 to 17 K/ps, with its pressure corrected to DFT's, to 45% of their starting temperature, and then to 300 K in a few ps. VASP, in r²SCAN at one k-point, with collinear spin from a ferromagnetic start, then relaxed each glass's atoms and volume at 0 K. So fast a quench leaves more disorder than a real glass has, and the composition may really crystallise or unmix.", "cell": "Number 1 of 4. One cell's values scatter about the glass's.", "atoms_in_the_cell": {"Co": 65, "Hf": 18, "Nb": 10, "Ta": 7}, "structure": {"method": "A learned potential's quench, relaxed in r²SCAN by VASP.", "cubic_cell_side_angstrom": 11.135, "positions_angstrom": {"Co": [[8.07, 5.86, 6.62], [2.91, 5.82, 10.12], [9.52, 10.3, 9.0], [0.86, 9.12, 5.42], [3.43, 6.73, 3.37], [1.96, 9.61, 0.69], [0.29, 2.15, 0.77], [1.38, 0.39, 2.16], [2.01, 0.84, 10.84], [2.84, 1.17, 3.91], [4.71, 4.93, 8.67], [1.26, 4.69, 0.41], [2.72, 5.47, 5.41], [8.94, 0.1, 4.63], [10.33, 1.12, 2.65], [6.97, 5.49, 9.05], [4.95, 8.75, 7.12], [9.84, 5.97, 0.4], [7.19, 6.76, 4.38], [1.02, 2.52, 3.42], [7.97, 10.12, 11.03], [3.04, 7.69, 5.75], [9.24, 5.55, 9.12], [10.51, 6.17, 7.08], [9.43, 8.57, 1.02], [8.0, 0.84, 9.63], [8.06, 7.49, 8.35], [7.2, 8.6, 2.18], [6.58, 0.73, 1.14], [0.52, 10.64, 7.51], [5.46, 1.9, 3.35], [7.82, 4.84, 2.16], [4.91, 9.18, 2.21], [1.19, 3.08, 9.74], [6.68, 1.27, 7.84], [8.12, 9.05, 4.3], [0.24, 2.24, 7.14], [4.76, 11.13, 7.73], [1.63, 5.11, 2.9], [3.48, 5.15, 1.37], [9.18, 4.99, 4.55], [7.36, 1.92, 5.43], [4.4, 4.12, 6.26], [1.77, 7.94, 10.12], [6.3, 3.12, 9.83], [5.43, 7.38, 9.29], [7.94, 4.5, 11.02], [10.27, 3.86, 10.62], [1.03, 10.07, 9.62], [8.66, 10.72, 2.05], [5.38, 5.37, 10.96], [3.37, 7.1, 8.15], [2.4, 2.83, 1.56], [5.7, 9.59, 11.13], [6.64, 10.57, 6.07], [9.92, 2.38, 4.79], [9.12, 3.72, 6.51], [7.24, 8.19, 6.35], [9.51, 7.3, 5.2], [2.48, 2.61, 5.88], [8.55, 3.13, 8.98], [4.51, 2.54, 8.07], [4.41, 10.76, 4.23], [10.69, 4.04, 8.24], [0.56, 5.85, 9.55]], "Hf": [[9.58, 9.36, 6.62], [6.45, 4.29, 4.5], [2.51, 9.26, 3.32], [10.22, 8.02, 9.77], [10.55, 9.44, 3.34], [2.22, 4.54, 7.83], [3.66, 9.55, 9.33], [10.48, 4.16, 2.3], [3.96, 7.6, 0.53], [8.09, 2.32, 3.09], [5.76, 3.3, 1.34], [0.77, 7.2, 1.33], [3.95, 0.49, 1.55], [7.4, 7.27, 11.01], [2.43, 1.18, 8.22], [3.57, 3.24, 10.42], [3.57, 3.7, 3.69], [0.57, 0.59, 5.16]], "Nb": [[0.45, 4.1, 5.32], [8.71, 2.01, 0.4], [3.08, 10.14, 6.22], [10.69, 10.59, 0.47], [5.44, 6.32, 6.62], [6.69, 3.66, 7.33], [10.72, 1.29, 9.41], [5.29, 8.48, 4.62], [6.6, 10.9, 3.44], [9.04, 1.11, 7.03]], "Ta": [[0.74, 6.88, 4.45], [6.84, 9.67, 8.61], [9.11, 6.89, 2.68], [1.17, 7.91, 7.55], [5.36, 0.8, 10.01], [4.93, 1.65, 5.73], [5.83, 6.33, 2.38]]}}, "density": {"method": "The volume that VASP's r²SCAN gave after the learned potential's quench.", "known_error": "Against 31 measured amorphous metals it was 3% high on average, and its root-mean-square error in a change was 9%.", "g_per_cm3": 11.1}}